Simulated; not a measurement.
{"formula": "MnSn2", "space_group": "I4/mcm", "property": "Mössbauer parameters", "of": {"nucleus": "119Sn"}, "method": {"name": "r²SCAN", "program": "dft", "known_error": "In our tests its isomer shifts missed 27 measured ones by 0.12 mm/s on average, and its splittings were typically a quarter off, and too large for tin(II)."}, "notes": ["The parameters are for atoms at rest. The splitting has the sign of eQVzz, for the excited nucleus's tabulated quadrupole moment Q of −132 mb (Stone, IAEA, INDC(NDS)-0833, 2021).", "The hyperfine field rests on the calculated magnetic order, leaves out its orbital and dipolar parts, and isn't given as a value. At Sb in Pd₂MnSb it was 15% too large (Phys. Rev. C 13, OSTI 7362589).", "The isomer shift is against CaSnO₃ or SnO₂, from the density at the nucleus by a straight line that is fitted to measured shifts. How well it ranks similar crystals hasn't been tested.", "Spin–orbit coupling is left out, which can move the gradients at and beside Sn. In our tests it moved some heavy elements' by next to nothing, and Bi's in Bi₂Se₃ by over half.", "The gradients are those of the magnetic state, whose order, uneven filling of the orbitals or slight distortion can give a site a gradient or an asymmetry that the structure's symmetry forbids.", "Where the asymmetry is near 1, the signs and Vzz's axis say little.", "A range runs over a site's atoms, which the magnetic state makes differ.", "The remaining notes are on the crystal's structure and ground state.", "r²SCAN puts grey tin, the reference for Sn, about 0.1 eV per atom too far below white tin, the metal (against the real difference in Mehl et al., arXiv:2010.07168). So a metal's formation energy can be about 0.1 eV too high for each Sn atom, as our fit to measured intermetallics also finds, with a wide scatter. That changes its energy above the hull only where elemental Sn is a competing phase.", "r²SCAN can give a metal moments that are too large, or that the real one lacks, and can choose the wrong order.", "r²SCAN's large moments on Mn made several metals' volumes over 5% too large in our tests."], "caution": "The crystal's structure or ground state is in some doubt; see the notes after the results.", "structure": {"cell": {"a": 6.734, "c": 5.577}, "sites": [["Mn", "4a", 0, 0, 0.25], ["Sn", "8h", 0.1656, 0.6656, 0]], "relaxed_in": "r²SCAN", "starting_structure": "a measured one from the Crystallography Open Database"}, "values": {"sites": {"Sn": {"isomer_shift_mm_per_s": {"from": 2.32, "to": 2.37}, "quadrupole_splitting_mm_per_s": {"from": 1.22, "to": 1.43}, "Vzz_1e21_V_per_m2": {"from": -15.2, "to": -14.6}, "asymmetry": {"from": 0.13, "to": 0.93}, "Vzz_axis": "at right angles to c", "contact_hyperfine_field_T": null}}}, "ground_state": {"method": "r²SCAN", "program": "dft", "energy_above_hull_meV_per_atom": 49, "magnetic_order": "antiferromagnetic"}, "notes_on_the_results": {"notes": ["At Sn the calculation gives a contact hyperfine field of zero.", "By Löwdin's projections, Sn's valence shell holds 1.61 s and 2.69 p electrons, of which the p orbital along the axis of Vzz holds 1.05 electrons, and the two across it 0.82 each on average. These counts move charge from anions to cations, so they compare only between sites with like neighbours, and to about 0.03 electron. They can explain a change of tens of percent in a gradient, but no smaller one. In a few test crystals an s electron was worth about +3.6 mm/s of shift, and a p electron −0.4.", "The remaining notes are on the crystal's structure and ground state.", "Its volume ends 6% larger than in the measured structure from which it began, which is beyond the usual error.", "In its magnetic order, a distortion shifts atoms by up to 0.03 Å, which is averaged out in the structure that is given."]}, "run_times": {"this_property": ["r²SCAN single point with electric field gradients, 2 runs (24 atoms, spin-polarised): 27 s (192 k-points) and 39 s (384 k-points) on 16 vCPUs (AMD EPYC).", "r²SCAN single point (24 atoms, 192 k-points, spin-polarised): 36 s on 16 vCPUs (AMD EPYC).", "Together these used 27 vCPU-minutes."]}}